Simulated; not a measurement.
{"formula": "LiNpTi2O8", "space_group": "C2/m", "property": "refractive index and optical absorption", "method": {"name": "r²SCAN by independent particles, moved to HSE06's gap, without excitons, local fields, phonons or spin–orbit coupling", "program": "dft", "known_error": "In our tests on 54 crystals with direct gaps over 1.2 eV, it missed the refractive index measured below the gap by 3% on average, while Abbe numbers were about a quarter too high, and absorption near the edge was often only half the measured."}, "notes": ["The onsets share the error of HSE06's gap. In our three tests on gaps that end in an empty f level, HSE06 without spin–orbit coupling lay 0 to 1.1 eV above the measured optical gap.", "Coordinates of k are in the reciprocal axes of the conventional cell.", "The remaining notes are on the crystal's structure and ground state.", "Where empty 5f levels set the gap, that in r²SCAN can be far narrower than a hybrid functional's, and we haven't tested it against measurement.", "With spin–orbit coupling a gap in r²SCAN is usually too narrow, so it needn't be nearer the real one than the gap without."], "caution": "Some of these results are doubtful; see the notes after them.", "values": {"refractive_index_at_long_wavelengths": 2.32, "electronic_permittivity": 5.36, "refractive_index_at_589_nm": 2.44, "refractive_index_at_589_nm_by_polarisation": {"at 40° from a": 2.36, "along b": 2.43, "at 38° from c": 2.53}, "birefringence_at_long_wavelengths": 0.13, "birefringence_at_589_nm": 0.17, "abbe_number": null, "onset_of_direct_absorption_at_1_per_μm_eV": 2.71, "onset_above_band_gap_eV": 0.16, "onset_of_direct_absorption_at_10_per_μm_eV": 3.56, "direct_absorption_at_589_nm_per_μm": 0, "efficiency_of_an_ideal_solar_cell_0.5_μm_thick_by_direct_absorption_percent": 7.8}, "structure": {"cell": {"a": 6.819, "b": 6.791, "c": 5.975, "beta": 92.11}, "sites": [["Li", "2a", 0, 0, 0], ["Np", "2c", 0, 0, 0.5], ["Ti", "4i", 0.4708, 0, 0.2297], ["O", "4g", 0, 0.3187, 0], ["O", "4h", 0, 0.311, 0.5], ["O", "4i", 0.1949, 0, 0.724], ["O", "4i", 0.2014, 0, 0.247]], "relaxed_in": "r²SCAN", "starting_structure": "a calculated one from the Alexandria database"}, "ground_state": {"method": "r²SCAN", "program": "dft", "energy_above_hull_meV_per_atom": 79, "magnetic_order": "none"}, "notes_on_the_results": {"notes": ["Every transition is moved up by 1.64 eV, which makes the least direct gap 2.60 eV, as in HSE06. The band gap in HSE06 is 2.54 eV, and without phonons nothing is absorbed between the two.", "The transition across r²SCAN's least direct gap, at the zone-boundary point k = (0, 0, 0.5), is forbidden or nearly so: its Kane energy 2|p|²/m is under 0.01 eV. No transition at that point up to 3.0 eV higher has a mean Kane energy of 1 eV.", "Some polarisation reaches 1 per μm at 2.68 eV, and at 3.26 eV all of them do, a spread of 0.57 eV. The first polarisation lies at 6° from a and the last at 23° from c, 75° apart.", "Up to 10 eV, the mean ε₂, smoothed by 0.1 eV, has peaks of 4.4 at 4.5 eV, 6.3 at 6.2 eV, 5.4 at 7.2 eV and 6.3 at 8.9 eV.", "The mean index rises by 0.1273 from 656 to 486 nm, for an Abbe number of 11.3, which doesn't count, since the crystal absorbs at or near those wavelengths.", "Sunlight (AM1.5G) offers 5.7 mA/cm² above the band gap of 2.54 eV, of which a film 500 nm thick on a mirror, with no reflection at its front, absorbs 3.8 by direct transitions. With only the radiative loss of a perfect absorber with that gap, a film's efficiency would be 7.8%. That is as uncertain as the absorption near the edge.", "The shift exceeds the gap that it corrects, so the strength of the absorption near the edge is uncertain. With an empty 5f shell, the real absorption can begin far under HSE06's gap. UO₃'s begins about 1 eV under it (Wei et al., Chem. Sci. 16, 6744, 2025), and uranyl salts absorb from 2.5 eV (Skrodzki et al., Sci. Rep. 8, 11629, 2018), though our HSE06 gives UO₂F₂ a gap of 5.0 eV. If p, d or f levels of Np form a band edge, spin–orbit coupling mixes them, which can brighten a weak or forbidden transition, though not one that parity forbids, and can shrink the spread between polarisations. r²SCAN misplaces the f levels of Np, so the transitions from or to them are unreliable.", "Spin–orbit coupling, which is left out, narrows the least direct gap by 0.34 eV, and may move the onsets by as much. A solar cell's efficiency could be far from this one."]}, "run_times": {"this_property": ["HSE06 single point with band energies (12 atoms, 108 k-points, bands at 4 k-points): 72 s on 16 vCPUs (Intel Xeon).", "r²SCAN single point with independent-particle optics, 2 runs (12 atoms, 240 k-points): 22 s (1 k-point for the optics, 38 empty bands) and 5.5 min (55 empty bands, k·p interpolation between the k-points) on 4 vCPUs (Intel Xeon).", "Together these used 43 vCPU-minutes."]}}